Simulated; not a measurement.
{"formula": "YNiAl", "space_group": "P-62m", "property": "plasma frequency and Fermi velocity", "method": {"name": "r²SCAN", "program": "The DFT code and BoltzTraP2 26.3.1", "known_error": "In our tests on 28 metals, its plasma frequencies missed the measured ones by 13% in the median and were mostly too high, most of all in the magnets Fe and FeSn, at 1.7 and 2.6 times the measured."}, "notes": ["BoltzTraP2 interpolated the bands from 273 irreducible k-points. The sums over the Fermi surface are at 300 K, without spin–orbit coupling. The plasma frequency is Drude's, unscreened. All electrons are taken to have one mean free path λ, which isn't calculated. Correlations that make electrons heavier are left out.", "The remaining notes are on the crystal's structure and ground state.", "A real form can lie above another if it is made at high pressure or temperature. DFT can also misrank two forms, as r²SCAN puts rutile above anatase, and hcp Co above bcc."], "caution": "The crystal's structure or ground state is in some doubt; see the notes after the results.", "values": {"plasma_frequency_eV": 4.02, "rms_fermi_velocity_1e5_m_per_s": 3.79, "resistivity_times_mean_free_path_1e-16_ohm_m2": 12.6, "lowest_plasma_frequency_eV": 3.3, "highest_plasma_frequency_eV": 5.16, "resistivity_times_mean_free_path_along_best_axis_1e-16_ohm_m2": 8.18, "resistivity_times_mean_free_path_along_worst_axis_1e-16_ohm_m2": 17.3}, "structure": {"cell": {"a": 7.017, "c": 3.809}, "sites": [["Y", "3f", 0.4181, 0, 0], ["Ni", "1a", 0, 0, 0], ["Ni", "2d", "1/3", "2/3", 0.5], ["Al", "3g", 0.7661, 0, 0.5]], "relaxed_in": "r²SCAN", "starting_structure": "a calculated one from the Materials Project"}, "ground_state": {"method": "r²SCAN", "program": "dft", "energy_above_hull_meV_per_atom": 8, "magnetic_order": "none"}, "notes_on_the_results": {"notes": ["The plasma frequency is 3.30 eV in the ab plane and 5.16 along c, with a root mean square of 4.02.", "The resistivity times λ is 17.3 × 10⁻¹⁶ Ω m² in the ab plane and 8.18 along c, with a harmonic mean of 12.6.", "The remaining notes are on the crystal's structure and ground state.", "The crystal lies 8 meV per atom above another structure of this formula, one built by analogy with a form of YNiGa, in space group Pnma."]}, "run_times": {"this_property": ["r²SCAN single point with band energies, 2 runs (9 atoms, 360 k-points): 24 s (bands at 56 k-points) and 37 s (bands at 126 k-points) on 4 vCPUs (AMD EPYC).", "r²SCAN single point with band energies, 3 runs (9 atoms, 360 k-points): from 21 s to 29 s (both of those: bands at 320 k-points) on 16 vCPUs, summing to 75 s.", "BoltzTraP2, band interpolation and Boltzmann transport, 3 runs (9 atoms, 6 bands): from 5 s (56 irreducible k-points) to 7 s (273 irreducible k-points) on 4 vCPUs, summing to 17 s.", "Together these used 25 vCPU-minutes."]}}